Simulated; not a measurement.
{"formula": "Zr2VPd9", "space_group": "P4/mmm", "property": "magnetocrystalline anisotropy and orbital moments", "method": {"name": "r²SCAN with spin–orbit coupling, in the projected form, by second variation, summed by tetrahedra", "program": "dft", "known_error": "On 20 ferromagnetic metals in our tests, given their measured structures and orders, it had the measured easy direction for 16 and the anisotropy constant within a factor of two for 10, but another order can reverse its sign. r²SCAN has no unique form for spins that can tilt. On 60 random magnets with small cells, in the DFT code but with smearing, older PAW data and coarser k-meshes, the spin–orbit part in its multicollinear form, which we trust less, differed from the projected form's by a median of 21%, and had the other sign for 6. In the projected form, second variation came within 10% of self-consistent runs for 56 of the 58 of those that had both."}, "notes": ["The anisotropy is for 0 K, and includes the dipolar energy. We haven't tested the orbital moments against measurements.", "An element's sites are numbered as they come in the structure.", "The remaining notes are on the crystal's structure and ground state.", "r²SCAN can give a metal moments that are too large, or that the real one lacks, and can choose the wrong order."], "caution": "The crystal's structure or ground state is in some doubt; see the notes after the results.", "values": {"anisotropy_constant_MJ_per_m3": -0.013, "anisotropy_energy_meV_per_magnetic_atom": -0.015, "easy_plane_at_right_angles_to": "c", "direction_is_clear_of_the_k_point_error": false, "orbital_moments_μB": {"spins along c": {"V": -0.013, "Pd1": 0.01, "Pd4": 0.004}, "spins along a": {"V": -0.016, "Pd1": 0.008, "Pd4": 0.004}}}, "structure": {"cell": {"a": 3.968, "c": 11.864}, "sites": [["Zr", "2g", 0, 0, 0.3284], ["V", "1a", 0, 0, 0], ["Pd", "1c", 0.5, 0.5, 0], ["Pd", "2e", 0, 0.5, 0.5], ["Pd", "2h", 0.5, 0.5, 0.3317], ["Pd", "4i", 0, 0.5, 0.1624]], "relaxed_in": "r²SCAN", "starting_structure": "a calculated one from the Alexandria database"}, "ground_state": {"method": "r²SCAN", "program": "dft", "energy_above_hull_meV_per_atom": 3, "magnetic_order": "antiferromagnetic", "kind_of_order_is_decided_in_this_method": false}, "notes_on_the_results": {"notes": ["In the calculated order, spins are parallel out to 11.22 Å, and opposed in all of the V–V pairs at 11.86 Å and in none at 11.91 Å. The real crystal's pattern can be another.", "Spin–orbit coupling is added to the collinear state by second variation. In r²SCAN the spin moments within atomic spheres are V ±1.87, Pd1 ±0.04 μB.", "The spins come out lying in the plane at right angles to c. Along c they cost 0.0151 meV per magnetic atom more, so K = −0.0129 MJ/m³, to within about 0.0297 from the k-points and how they are summed. K is too near its error, so which direction is easier isn't settled.", "In meV per magnetic atom, the energy along a less that along c is made of +0.075 from spin–orbit coupling in second variation with smearing, −0.069 from removing the smearing and −0.021 from the dipolar fields between the atoms (without a sample's shape). Half the change in each element's spin–orbit energy is Zr −0.002, V +0.023, Pd +0.046. That splits what two elements cause together equally between them, and would add up to the first part if second order were exact. The shares leave out what removing the smearing adds, so they are at best a rough guide to which element causes the anisotropy.", "Orbital moments are means over a site's atoms, projected on orthogonalised (Löwdin) atomic orbitals, in second variation, and positive where parallel to the atom's spin.", "The dipolar part is summed over the spin density of the run without spin–orbit coupling. It leaves out each atom's field on itself, taking an atom to be all the points that lie nearest to it.", "In its projected form, r²SCAN sees the spin density only along the direction that is being tested, so a tilt of the spins away from that direction has no exchange field.", "The finest k-mesh has 784 points. The directions' energies are summed on it by tetrahedra, which have no smearing but converge more slowly with the k-mesh. The density, the spin and orbital moments and the elements' shares have a Gaussian smearing of 0.1 eV. The PAW data and the cutoff, of 429 eV, are the defaults of the DFT code.", "The remaining notes are on the crystal's structure and ground state.", "The magnetic order is undecided, since the lowest states are too close to rank with confidence."]}, "run_times": {"this_property": ["r²SCAN single point (24 atoms, 98 k-points, spin-polarised): 69 s on 8 vCPUs (Intel Xeon).", "NumPy and SciPy, dipolar sum over the spin density: 12 s on 8 vCPUs (Intel Xeon).", "r²SCAN single point with force-theorem magnetic anisotropy, continued from the converged state, 2 runs (24 atoms, 98 k-points, spin-polarised): 2.3 min and 5.5 min (784-point k-mesh for the non-self-consistent bands) on 8 vCPUs (Intel Xeon).", "Together these used 73 vCPU-minutes."]}}